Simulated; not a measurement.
{"series": "Ions by the loss of H from InH(OH)ₙ, in the gas", "what_changes": "the number of OH ligands, n", "about": "These values are gathered from the members' own records, and the series may have further members that aren't given here. A pair of members is compared in the methods that have both. The methods disagree on it if two put it in opposite orders, each by more than any stated margin, and it's otherwise too close to tell if one is within that margin. Signs are counted likewise. A percentage is null where the mean size is within the margin. Agreement between methods doesn't show that they're right.", "quantities": [{"quantity": "the threshold at 0 K of dissociative attachment, with the electron on what is lost, in eV", "methods_and_checks": ["A threshold is the least energy that an electron has to bring for the parts at rest, with no barrier or resonance calculated, and a negative one means that the step gives out energy. Single points in PySCF, in a triple-zeta basis with diffuse functions (quadruple zeta for CCSD(T)), on ωB97X-D3(BJ) structures, with a shared spin–orbit shift and, unless the value is vertical, zero-point energy. A member may never have been made. Each ion has the lowest form that any start reached. Other isomers weren't searched for, and may lie lower. Thresholds of attachment aren't checked against measurements."], "members": [{"member": "e⁻ + InH → In + H⁻", "ωB97M-V": 1.72, "PBE0-D3(BJ)": 1.78, "r²SCAN-D4": 1.74, "B2GP-PLYP-D3(BJ)": 1.86, "CCSD(T)": 1.74}, {"member": "e⁻ + InH(OH) → In(OH) + H⁻", "ωB97M-V": 0.13, "PBE0-D3(BJ)": 0.3, "r²SCAN-D4": 0.34, "B2GP-PLYP-D3(BJ)": 0.22, "CCSD(T)": 0.09}, {"member": "e⁻ + InH(OH)2 → In(OH)2 + H⁻", "ωB97M-V": 2.17, "PBE0-D3(BJ)": 2.16, "r²SCAN-D4": 2.06, "B2GP-PLYP-D3(BJ)": 2.29, "CCSD(T)": 2.21}], "agreement": {"margin": 0.05, "all methods": {"on_each_member's_sign": {"agree": 3, "disagree": 0}, "on_each_pair's_order": {"agree": 3, "disagree": 0}}, "PBE0-D3(BJ) against ωB97M-V": {"on_each_member's_sign": {"agree": 3, "disagree": 0}, "on_each_pair's_order": {"agree": 3, "disagree": 0}, "mean_difference": 0.0733, "mean_absolute_difference_as_percent_of_the_mean_size": 6.0, "mean_absolute_difference_in_changes_between_members_as_percent_of_their_mean_size": 8.8}, "r²SCAN-D4 against ωB97M-V": {"on_each_member's_sign": {"agree": 3, "disagree": 0}, "on_each_pair's_order": {"agree": 3, "disagree": 0}, "mean_difference": 0.04, "mean_absolute_difference_as_percent_of_the_mean_size": 8.5, "mean_absolute_difference_in_changes_between_members_as_percent_of_their_mean_size": 15.7}, "B2GP-PLYP-D3(BJ) against ωB97M-V": {"on_each_member's_sign": {"agree": 3, "disagree": 0}, "on_each_pair's_order": {"agree": 3, "disagree": 0}, "mean_difference": 0.117, "mean_absolute_difference_as_percent_of_the_mean_size": 8.7, "mean_absolute_difference_in_changes_between_members_as_percent_of_their_mean_size": 2.5}, "CCSD(T) against ωB97M-V": {"on_each_member's_sign": {"agree": 3, "disagree": 0}, "on_each_pair's_order": {"agree": 3, "disagree": 0}, "mean_difference": 0.00667, "mean_absolute_difference_as_percent_of_the_mean_size": 2.5, "mean_absolute_difference_in_changes_between_members_as_percent_of_their_mean_size": 3.9}}}, {"quantity": "the threshold at 0 K of dissociative ionisation, in eV", "methods_and_checks": ["A threshold is the least energy that an electron has to bring for the parts at rest, with no barrier or resonance calculated, and a negative one means that the step gives out energy. Single points in PySCF, in a triple-zeta basis with diffuse functions (quadruple zeta for CCSD(T)), on ωB97X-D3(BJ) structures, with a shared spin–orbit shift and, unless the value is vertical, zero-point energy. A member may never have been made. Each ion has the lowest form that any start reached. Other isomers weren't searched for, and may lie lower. The check that follows covers only the members that are marked as within it. On 16 measured thresholds of dissociative ionisation (of halomethanes, three hydrides and three carbonyls), ωB97M-V is off by a mean of 0.25 eV (2.1%), which passes the limit of 3% that was set beforehand, as do its trends."], "members": [{"member": "e⁻ + InH → In⁺ + H + 2 e⁻", "ωB97M-V": 8.24, "PBE0-D3(BJ)": 8.19, "r²SCAN-D4": 8.33, "B2GP-PLYP-D3(BJ)": 8.1, "CCSD(T)": 8.21}, {"member": "e⁻ + InH(OH) → In(OH)⁺ + H + 2 e⁻", "ωB97M-V": 10.0, "PBE0-D3(BJ)": 9.85, "r²SCAN-D4": 9.97, "B2GP-PLYP-D3(BJ)": 9.88, "CCSD(T)": 9.98}, {"member": "e⁻ + InH(OH)2 → In(OH)2⁺ + H + 2 e⁻", "ωB97M-V": 10.62, "PBE0-D3(BJ)": 10.46, "r²SCAN-D4": 10.55, "B2GP-PLYP-D3(BJ)": 10.51, "CCSD(T)": 10.64}], "agreement": {"margin": 0.05, "all methods": {"on_each_member's_sign": {"agree": 3, "disagree": 0}, "on_each_pair's_order": {"agree": 3, "disagree": 0}}, "PBE0-D3(BJ) against ωB97M-V": {"on_each_member's_sign": {"agree": 3, "disagree": 0}, "on_each_pair's_order": {"agree": 3, "disagree": 0}, "mean_difference": -0.12, "mean_absolute_difference_as_percent_of_the_mean_size": 1.2, "mean_absolute_difference_in_changes_between_members_as_percent_of_their_mean_size": 4.6}, "r²SCAN-D4 against ωB97M-V": {"on_each_member's_sign": {"agree": 3, "disagree": 0}, "on_each_pair's_order": {"agree": 3, "disagree": 0}, "mean_difference": -0.00333, "mean_absolute_difference_as_percent_of_the_mean_size": 0.7, "mean_absolute_difference_in_changes_between_members_as_percent_of_their_mean_size": 6.7}, "B2GP-PLYP-D3(BJ) against ωB97M-V": {"on_each_member's_sign": {"agree": 3, "disagree": 0}, "on_each_pair's_order": {"agree": 3, "disagree": 0}, "mean_difference": -0.123, "mean_absolute_difference_as_percent_of_the_mean_size": 1.3, "mean_absolute_difference_in_changes_between_members_as_percent_of_their_mean_size": 1.3}, "CCSD(T) against ωB97M-V": {"on_each_member's_sign": {"agree": 3, "disagree": 0}, "on_each_pair's_order": {"agree": 3, "disagree": 0}, "mean_difference": -0.01, "mean_absolute_difference_as_percent_of_the_mean_size": 0.2, "mean_absolute_difference_in_changes_between_members_as_percent_of_their_mean_size": 2.1}}}, {"quantity": "the threshold at 0 K of dissociative attachment, with the electron on what remains, in eV", "methods_and_checks": ["A threshold is the least energy that an electron has to bring for the parts at rest, with no barrier or resonance calculated, and a negative one means that the step gives out energy. Single points in PySCF, in a triple-zeta basis with diffuse functions (quadruple zeta for CCSD(T)), on ωB97X-D3(BJ) structures, with a shared spin–orbit shift and, unless the value is vertical, zero-point energy. A member may never have been made. Each ion has the lowest form that any start reached. Other isomers weren't searched for, and may lie lower. Thresholds of attachment aren't checked against measurements."], "members": [{"member": "e⁻ + InH → In⁻ + H", "note": "One determinant may give only part of the spin–orbit lowering of the free In⁻, so thresholds that produce it may be too high.", "ωB97M-V": 2.24, "PBE0-D3(BJ)": 1.99, "r²SCAN-D4": 1.97, "B2GP-PLYP-D3(BJ)": 2.14, "CCSD(T)": 2.16}, {"member": "e⁻ + InH(OH) → In(OH)⁻ + H", "ωB97M-V": 0.86, "PBE0-D3(BJ)": 0.73, "r²SCAN-D4": 0.81, "B2GP-PLYP-D3(BJ)": 0.7, "CCSD(T)": 0.74}, {"member": "e⁻ + InH(OH)2 → In(OH)2⁻ + H", "ωB97M-V": 0.53, "PBE0-D3(BJ)": 0.47, "r²SCAN-D4": 0.47, "B2GP-PLYP-D3(BJ)": 0.38, "CCSD(T)": 0.47}], "agreement": {"margin": 0.05, "all methods": {"on_each_member's_sign": {"agree": 3, "disagree": 0}, "on_each_pair's_order": {"agree": 3, "disagree": 0}}, "PBE0-D3(BJ) against ωB97M-V": {"on_each_member's_sign": {"agree": 3, "disagree": 0}, "on_each_pair's_order": {"agree": 3, "disagree": 0}, "mean_difference": -0.147, "mean_absolute_difference_as_percent_of_the_mean_size": 12.1, "mean_absolute_difference_in_changes_between_members_as_percent_of_their_mean_size": 11.1}, "r²SCAN-D4 against ωB97M-V": {"on_each_member's_sign": {"agree": 3, "disagree": 0}, "on_each_pair's_order": {"agree": 3, "disagree": 0}, "mean_difference": -0.127, "mean_absolute_difference_as_percent_of_the_mean_size": 10.5, "mean_absolute_difference_in_changes_between_members_as_percent_of_their_mean_size": 12.9}, "B2GP-PLYP-D3(BJ) against ωB97M-V": {"on_each_member's_sign": {"agree": 3, "disagree": 0}, "on_each_pair's_order": {"agree": 3, "disagree": 0}, "mean_difference": -0.137, "mean_absolute_difference_as_percent_of_the_mean_size": 11.3, "mean_absolute_difference_in_changes_between_members_as_percent_of_their_mean_size": 3.5}, "CCSD(T) against ωB97M-V": {"on_each_member's_sign": {"agree": 3, "disagree": 0}, "on_each_pair's_order": {"agree": 3, "disagree": 0}, "mean_difference": -0.0867, "mean_absolute_difference_as_percent_of_the_mean_size": 7.2, "mean_absolute_difference_in_changes_between_members_as_percent_of_their_mean_size": 3.5}}}]}